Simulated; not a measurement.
{"formula": "Sr2Pd4InSn3", "space_group": "P-4m2", "property": "Bader charges", "method": {"name": "r²SCAN, with Bader's analysis of the density", "program": "our DFT code", "known_error": "In our tests on over 100 crystals, our DFT code's and VASP's mean charges of an element differed by 0.01 e in the median, and by about 0.3 e at most, in perchlorates, where our DFT code's match a calculation with all the electrons."}, "notes": ["Sites are numbered by element in the order of the structure's list, and are given only where an element's atoms differ by 0.05 e or more.", "A Bader charge is not an oxidation state: in a salt it's usually smaller, and in an alloy it also counts how the atoms share the space.", "Our own script averages the atoms' charges, and gives any maximum of the density on a bond between two like atoms of a non-metal or metalloid to those atoms.", "Electrons between the atoms, as in an electride, count as an atom's unless the density has a maximum there.", "The values leave out spin–orbit coupling."], "structure": {"cell": {"a": 4.644, "c": 10.786}, "sites": [["Sr", "2g", 0, 0.5, 0.2437], ["Pd", "1a", 0, 0, 0], ["Pd", "1b", 0.5, 0.5, 0], ["Pd", "2g", 0, 0.5, 0.6321], ["In", "1c", 0.5, 0.5, 0.5], ["Sn", "1d", 0, 0, 0.5], ["Sn", "2g", 0, 0.5, 0.8784]], "relaxed_in": "r²SCAN", "starting_structure": "a calculated one from the Alexandria database"}, "values": {"mean_charges_e": {"Sr": 1.43, "Pd": -0.9, "In": 0.29, "Sn": 0.14}, "charges_of_unlike_sites_e": {"Pd1": -0.77, "Pd2": -0.77, "Pd3": -1.02, "Sn1": 0.08, "Sn2": 0.18}, "mean_basin_volumes_Å3": {"Sr": 19.7, "Pd": 24.4, "In": 22.4, "Sn": 24.4}}, "ground_state": {"method": "r²SCAN", "program": "our DFT code", "energy_above_hull_meV_per_atom": 0, "magnetic_order": "none"}, "run_times": {"this_property": ["Our DFT code, r²SCAN single point with Bader charges (10 atoms, 384 k-points): 50 s on 4 vCPUs (AMD EPYC)."]}}